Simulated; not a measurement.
{"formula": "NaTlMg2Cl8", "space_group": "P2/m", "property": "band gap", "method": {"name": "HSE06, without phonons or spin–orbit coupling, but for the values that name the coupling", "program": "dft", "known_error": "In our tests on 150 semiconductors to which it gave 1 to 4 eV, HSE06 missed the measured gap by 0.3 eV on average, and was up to about 1 eV too narrow in ionic ones."}, "notes": ["The change that spin–orbit coupling makes to the gap is from HSE06 made self-consistent with it.", "Coordinates of k are in the reciprocal axes of the conventional cell."], "structure": {"cell": {"a": 5.963, "b": 7.612, "c": 6.297, "beta": 90.78}, "sites": [["Na", "1a", 0, 0, 0], ["Tl", "1b", 0, 0.5, 0], ["Mg", "2l", 0.5, 0.2431, 0.5], ["Cl", "2m", 0.2839, 0, 0.6554], ["Cl", "2n", 0.2735, 0.5, 0.6511], ["Cl", "4o", 0.2462, 0.2591, 0.1685]], "relaxed_in": "r²SCAN", "starting_structure": "a calculated one from the Alexandria database"}, "values": {"band_gap_eV": 2.9, "gap_type": "indirect", "valence_top_at": "zone-boundary point k = (0, 0.5, 0)", "conduction_bottom_at": "Γ", "least_direct_gap_eV": 3.01, "least_direct_gap_at": "Γ", "band_gap_with_spin_orbit_eV": 2.91, "least_direct_gap_with_spin_orbit_eV": 3.0}, "ground_state": {"method": "r²SCAN", "program": "dft", "energy_above_hull_meV_per_atom": 45, "band_gap_eV": 2.13, "band_gap_with_spin_orbit_eV": 2.14, "magnetic_order": "none"}, "run_times": {"this_property": ["HSE06 single point with band energies, 2 runs (12 atoms): 12 s (16 k-points, bands at 1 k-point) and 24 s (36 k-points, bands at 9 k-points) on 16 vCPUs (Intel Xeon).", "HSE06+SOC single point with band energies (12 atoms, 16 k-points, bands at 1 k-point): 55 s on 16 vCPUs (Intel Xeon).", "Together these used 24 vCPU-minutes."]}}